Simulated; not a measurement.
{"formula": "YScCu", "space_group": "Pnma", "property": "surface energy and work function", "of": {"face": "(0 0 1)", "termination": "Y, with Cu at 0.56 Å beneath it as cut"}, "method": {"name": "r²SCAN on a slab", "program": "dft", "known_error": "In our r²SCAN tests, work functions were 0.2 eV too low on average and up to 0.7 (37 faces of 16 crystals), and five elements' mean surface energies within 21% of measurement; compounds' are untested."}, "notes": ["The surface stress is rough: in our test on one face of a metal, it went from 0.8 to 1.9 N/m with the mesh and the thickness.", "The cut breaks 18.4 Y–Sc (3.30 to 3.42 Å), 12.2 Y–Cu (3.32 Å), 6.1 Sc–Cu (2.71 Å) and 6.1 Y–Y (3.67 Å) bonds per nm², for the two new faces together.", "The slab is bare and stoichiometric. A learned potential (PET-OMat) chose its cut and starting positions, from which r²SCAN relaxed it. A reconstruction may have been missed, and no other thickness was tried."], "caution": "The crystal's structure or ground state is in some doubt; see the notes after the results.", "values": {"surface_energy_J_per_m2": 1.35, "work_function_eV": 2.69, "tensile_surface_stress_averaged_over_directions_N_per_m": 1.2, "outer_atoms_move_out_from_slab_middle_A": {"Y": -0.04}}, "structure": {"cell": {"a": 6.907, "b": 4.733, "c": 8.175}, "sites": [["Y", "4c", 0.0285, 0.25, 0.1732], ["Sc", "4c", 0.1347, 0.25, 0.5812], ["Cu", "4c", 0.2602, 0.25, 0.895]], "relaxed_in": "r²SCAN", "starting_structure": "a guess, made by putting other elements into another crystal's structure, and relaxing or resizing it with learned potentials", "slab": {"atoms": 24, "thickness_A": 16.3, "surface_cell": {"a": 4.73, "b": 6.91, "gamma": 90.0}}}, "ground_state": {"method": "r²SCAN", "program": "dft", "energy_above_hull_meV_per_atom": 0, "magnetic_order": "none"}, "notes_on_the_results": {"notes": ["The remaining notes are on the crystal's structure and ground state.", "Learned potentials relaxed some other structures of this formula and put them higher, and DFT didn't calculate them, so one may still be lower."]}, "run_times": {"this_property": ["The learned potential PET-OMat, first guess at the structure, which DFT may not use (12 atoms): 7 s on 4 vCPUs (Intel Xeon).", "The learned potential PET-OMat, screening and relaxations of candidate slabs, 3 runs (at most 112 atoms): from 32 s (1 face) to 3.3 min (13 faces) on 16 vCPUs, summing to 4.4 min.", "r²SCAN relaxation in a fixed cell, 3 runs (24 atoms, cell with vacuum, 5 steps): from 40 s (48 k-points) to 80 s (40 k-points) on 16 vCPUs, summing to 3.2 min.", "r²SCAN single point, 6 runs: from 20 s (12 atoms, 768 k-points) to 67 s (24 atoms, 84 k-points, cell with vacuum) on 16 vCPUs, summing to 3.5 min.", "Together these used 3.0 vCPU-hours.", "These runs were for 3 cuts of its faces together."]}}